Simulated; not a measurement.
{"formula": "BiCu2O3", "space_group": "C2/m", "property": "magnetic ground state among collinear orders", "method": {"name": "r²SCAN+U (U = 3 eV on Cu)", "program": "dft", "known_error": "It can choose the wrong order, or give one to a crystal that really has none, and on three antiferromagnets of divalent Cu in our tests, r²SCAN with a U made the strongest coupling 1.3 to 1.9 times the measured one. Its competing phases and elements may have used any of our builds. Put on one zero, their energies agreed within 0.13 meV per atom in nine of ten, but about one magnetic run in fifty ended in another state."}, "notes": ["The moments are spins alone, and a site's is that within a sphere whose radius is about 0.4 of its atom's shortest bond.", "A label such as Cu2 counts that element's sites, in the structure's order.", "The values with spin–orbit coupling rest on a further run, with no atom moved and the spins started along c. All the others leave it out.", "The polarisation is averaged over about 0.1 eV."], "caution": "Some of these results are doubtful; see the notes after them.", "structure": {"cell": {"a": 9.171, "b": 6.399, "c": 6.074, "beta": 116.32}, "sites": [["Bi", "4i", 0.3708, 0, 0.6546], ["Cu", "2a", 0, 0, 0], ["Cu", "2c", 0, 0, 0.5], ["Cu", "4e", 0.25, 0.25, 0], ["O", "4g", 0, 0.2867, 0], ["O", "8j", 0.1732, 0.2038, 0.6571]], "relaxed_in": "r²SCAN+U (U = 3 eV on Cu)", "starting_structure": "a guess, made by putting other elements into another crystal's structure, and relaxing or resizing it with learned potentials"}, "values": {"magnetic_order": "ferrimagnetic", "kind_of_order_is_decided_in_this_method": false, "net_moment_μB_per_formula_unit": 0.0, "site_moments_μB": {"Cu2": 0.61, "Cu3": -0.31, "O2": 0.04, "O1": -0.1}, "spin_polarisation_at_fermi_level_percent": 100, "whole_band_gap_of_the_insulating_spin_eV": 1.48, "with_spin_orbit": {"sizes_of_spin_moments_μB": {"Cu": {"from": 0.01, "to": 0.61}}}, "without_it_on_the_same_k_points": {"sizes_of_spin_moments_μB": {"Cu": {"from": 0.01, "to": 0.61}}}, "list_of_orders": [{"order": "the ground state's order (spins opposed in none of the Cu3–Cu3 pairs at 3.20 Å, all of the Cu2–Cu3 pairs at 3.28 Å, none of the Cu3–Cu3 pairs at 4.62 Å and none of the Cu2–Cu2 pairs at 5.62 Å)", "energy_meV_per_magnetic_atom": -7.4}, {"order": "spins opposed in all of the Cu3–Cu3 pairs at 3.20 Å, half of the Cu2–Cu3 pairs at 3.28 Å, none of the Cu3–Cu3 pairs at 4.62 Å and none of the Cu2–Cu2 pairs at 5.62 Å", "energy_meV_per_magnetic_atom": -5.5}, {"order": "spins opposed in none of the Cu3–Cu3 pairs at 3.20 Å, half of the Cu2–Cu3 pairs at 3.28 Å, none of the Cu3–Cu3 pairs at 4.62 Å and all of the Cu2–Cu2 pairs at 5.62 Å", "energy_meV_per_magnetic_atom": -3.8}, {"order": "parallel spins", "energy_meV_per_magnetic_atom": 0}, {"order": "spins opposed in none of the Cu3–Cu3 pairs at 3.20 Å, all of the Cu2–Cu3 pairs at 3.28 Å, all of the Cu3–Cu3 pairs at 4.62 Å and all of the Cu2–Cu2 pairs at 5.62 Å", "energy_meV_per_magnetic_atom": 45}]}, "ground_state": {"method": "r²SCAN+U", "program": "dft", "energy_above_hull_meV_per_atom": 97}, "notes_on_the_results": {"notes": ["Another order lies about as low in the rougher runs, and the net moment is small, so the kind of order isn't decided.", "By their coarse meshes of k-points, the list's energies can be several meV off.", "The crystal's relaxation began in space group P2_1/c with 24 atoms in the primitive cell, and ended within 0.03 Å of the higher symmetry of space group C2/m.", "Spins are parallel out to 3.20 Å, and opposed in all of the Cu2–Cu3 pairs at 3.30 Å and in none of the Cu3–Cu3 pairs at 4.59 Å. The pairs that O bridges at over 140° are Cu–O–Cu at 4.59 Å (168°), all parallel.", "This is the lowest state found from 24 collinear starts. The list's distances and energies, per magnetic atom, are from rougher runs with fewer k-points, on the structure relaxed from parallel spins. With the two compared states relaxed and with the full k-points, this state lies 8.3 meV per magnetic atom below parallel spins. The list leaves out further states, from −3.7 up. The atoms that count as magnetic here are 3/4 of the Cu.", "The electrons with a U may settle in several states, and this is the lowest that a search found in this cell.", "It is a half-metal, with its gap in the spin of the negative moments.", "The crystal comes out as a metal with its U, which suits insulators: a U favours moments, and an order of charges or orbitals that would open a gap can be missed."]}}